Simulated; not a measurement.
{"series": "on α-cristobalite SiO₂(101) with 4.9 single silanols per nm²: first MCl₃ binds at O–H and loses Cl as HCl; and in this step N₂H₄ replaces the grafted group's Cl with NHNH₂, releasing HCl", "what_changes": "the central atom M", "about": "These values are gathered from the members' own records, and the series may have further members that aren't given here. A pair of members is compared in the methods that have both. The methods disagree on it if two put it in opposite orders, each by more than any stated margin, and it's otherwise too close to tell if one is within that margin. Signs are counted likewise. A percentage is null where the mean size is within the margin. Agreement between methods doesn't show that they're right.", "quantities": [{"quantity": "the largest rise on the whole way from the reactants to the products, any desorption included, in eV", "methods_and_checks": ["Plane-wave PAW DFT on slabs in VASP 6.6.1, with no zero-point terms. A learned potential proposed the structures, r²SCAN+rVV10 converged them, and any other method is a single point on those. This sort of step missed our check against measurements. Against 4 measured apparent activation energies, of silanes with silica's OH and of water with Al–CH₃, with zero-point terms added, r²SCAN+rVV10 was off by 0.27 eV on average (31% of their mean size), and too low in 2. On the same structures the error was 0.26 eV (30%) in HSE06-D3(BJ), 0.28 eV (33%) in rev-vdW-DF2, 0.48 eV (56%) in RPBE. Of 5 differences over 0.3 eV between those cases, r²SCAN+rVV10 had the right sign in 3, and was off by 0.45 eV (55%) on average. One reference was measured in supercritical CO₂, and one is our slope through two measured rates. No barrier of a metal precursor, or on a nitride, was checked. As a rough test of energies, one molecule's ligand exchanges in r²SCAN+rVV10 released this share of a whole cycle's measured heat, which includes the film's condensation: 72% for Al₂O₃. These checks, and any counts of repeated searches, are from calculations in our DFT code, another code. On our DFT code's structures for 81 cases, VASP's barriers and energies differed from that code's by a mean 0.016 eV in r²SCAN+rVV10 (1.4% of their mean size), by 0.009 eV or less in HSE06-D3(BJ) and RPBE (under 1%), and by 0.031 eV in rev-vdW-DF2 (3%). In the 38 quickest of 64 cases that were repeated whole, r²SCAN+rVV10's values differed by a median 0.013 eV (1%). But three of those searches ended with another path or site, and had values up to fourfold, or 1.5 eV, apart. RPBE has no dispersion term, so can put a state that dispersion binds, as it does a large adsorbed molecule, far too high. The methods' agreement is therefore also counted without it. A value “on a cluster” is a hybrid's on the slab, corrected to the named method on a cluster that is cut from it, and so isn't independent of that hybrid's."], "members": [{"member": "Al", "r²SCAN+rVV10": 1.88, "CCSD(T) on a cluster": 1.84, "HSE06-D3(BJ)": 1.95, "rev-vdW-DF2": 1.74, "RPBE": 1.68, "ωB97M-V on a cluster": 1.85}, {"member": "B", "r²SCAN+rVV10": 1.43, "CCSD(T) on a cluster": 1.34, "HSE06-D3(BJ)": 1.37, "rev-vdW-DF2": 1.36, "RPBE": 0.79, "ωB97M-V on a cluster": 1.34}], "agreement": {"margin": 0.03, "all methods but CCSD(T) on a cluster and RPBE and ωB97M-V on a cluster": {"on_each_member's_sign": {"agree": 2, "disagree": 0}, "on_each_pair's_order": {"agree": 1, "disagree": 0}}, "all methods": {"on_each_member's_sign": {"agree": 2, "disagree": 0}, "on_each_pair's_order": {"agree": 1, "disagree": 0}}, "HSE06-D3(BJ) against r²SCAN+rVV10": {"on_each_member's_sign": {"agree": 2, "disagree": 0}, "on_each_pair's_order": {"agree": 1, "disagree": 0}, "mean_difference": 0.005, "mean_absolute_difference_as_percent_of_the_mean_size": 3.9, "mean_absolute_difference_in_changes_between_members_as_percent_of_their_mean_size": 28.9}, "rev-vdW-DF2 against r²SCAN+rVV10": {"on_each_member's_sign": {"agree": 2, "disagree": 0}, "on_each_pair's_order": {"agree": 1, "disagree": 0}, "mean_difference": -0.105, "mean_absolute_difference_as_percent_of_the_mean_size": 6.3, "mean_absolute_difference_in_changes_between_members_as_percent_of_their_mean_size": 15.6}, "CCSD(T) on a cluster against r²SCAN+rVV10": {"on_each_member's_sign": {"agree": 2, "disagree": 0}, "on_each_pair's_order": {"agree": 1, "disagree": 0}, "mean_difference": -0.065, "mean_absolute_difference_as_percent_of_the_mean_size": 3.9, "mean_absolute_difference_in_changes_between_members_as_percent_of_their_mean_size": 11.1}, "RPBE against r²SCAN+rVV10": {"on_each_member's_sign": {"agree": 2, "disagree": 0}, "on_each_pair's_order": {"agree": 1, "disagree": 0}, "mean_difference": -0.42, "mean_absolute_difference_as_percent_of_the_mean_size": 25.4, "mean_absolute_difference_in_changes_between_members_as_percent_of_their_mean_size": 97.8}, "ωB97M-V on a cluster against r²SCAN+rVV10": {"on_each_member's_sign": {"agree": 2, "disagree": 0}, "on_each_pair's_order": {"agree": 1, "disagree": 0}, "mean_difference": -0.06, "mean_absolute_difference_as_percent_of_the_mean_size": 3.6, "mean_absolute_difference_in_changes_between_members_as_percent_of_their_mean_size": 13.3}}}, {"quantity": "the adsorption energy, in eV", "methods_and_checks": ["Plane-wave PAW DFT on slabs in VASP 6.6.1, with no zero-point terms. A learned potential proposed the structures, r²SCAN+rVV10 converged them, and any other method is a single point on those. This sort of step missed our check against measurements. Against 4 measured apparent activation energies, of silanes with silica's OH and of water with Al–CH₃, with zero-point terms added, r²SCAN+rVV10 was off by 0.27 eV on average (31% of their mean size), and too low in 2. On the same structures the error was 0.26 eV (30%) in HSE06-D3(BJ), 0.28 eV (33%) in rev-vdW-DF2, 0.48 eV (56%) in RPBE. Of 5 differences over 0.3 eV between those cases, r²SCAN+rVV10 had the right sign in 3, and was off by 0.45 eV (55%) on average. One reference was measured in supercritical CO₂, and one is our slope through two measured rates. No barrier of a metal precursor, or on a nitride, was checked. As a rough test of energies, one molecule's ligand exchanges in r²SCAN+rVV10 released this share of a whole cycle's measured heat, which includes the film's condensation: 72% for Al₂O₃. These checks, and any counts of repeated searches, are from calculations in our DFT code, another code. On our DFT code's structures for 81 cases, VASP's barriers and energies differed from that code's by a mean 0.016 eV in r²SCAN+rVV10 (1.4% of their mean size), by 0.009 eV or less in HSE06-D3(BJ) and RPBE (under 1%), and by 0.031 eV in rev-vdW-DF2 (3%). In the 38 quickest of 64 cases that were repeated whole, r²SCAN+rVV10's values differed by a median 0.013 eV (1%). But three of those searches ended with another path or site, and had values up to fourfold, or 1.5 eV, apart. RPBE has no dispersion term, so can put a state that dispersion binds, as it does a large adsorbed molecule, far too high. The methods' agreement is therefore also counted without it. A value “on a cluster” is a hybrid's on the slab, corrected to the named method on a cluster that is cut from it, and so isn't independent of that hybrid's."], "members": [{"member": "Al", "note": "In its adsorbed state a bond of the surface's own has already changed.", "r²SCAN+rVV10": -1.25, "CCSD(T) on a cluster": -1.21, "HSE06-D3(BJ)": -1.26, "rev-vdW-DF2": -1.18, "RPBE": -0.87, "ωB97M-V on a cluster": -1.2}, {"member": "B", "r²SCAN+rVV10": -1.77, "CCSD(T) on a cluster": -1.74, "HSE06-D3(BJ)": -1.75, "rev-vdW-DF2": -1.67, "RPBE": -1.04, "ωB97M-V on a cluster": -1.74}], "agreement": {"margin": 0.03, "all methods but CCSD(T) on a cluster and RPBE and ωB97M-V on a cluster": {"on_each_member's_sign": {"agree": 2, "disagree": 0}, "on_each_pair's_order": {"agree": 1, "disagree": 0}}, "all methods": {"on_each_member's_sign": {"agree": 2, "disagree": 0}, "on_each_pair's_order": {"agree": 1, "disagree": 0}}, "HSE06-D3(BJ) against r²SCAN+rVV10": {"on_each_member's_sign": {"agree": 2, "disagree": 0}, "on_each_pair's_order": {"agree": 1, "disagree": 0}, "mean_difference": 0.005, "mean_absolute_difference_as_percent_of_the_mean_size": 1.0, "mean_absolute_difference_in_changes_between_members_as_percent_of_their_mean_size": 5.8}, "rev-vdW-DF2 against r²SCAN+rVV10": {"on_each_member's_sign": {"agree": 2, "disagree": 0}, "on_each_pair's_order": {"agree": 1, "disagree": 0}, "mean_difference": 0.085, "mean_absolute_difference_as_percent_of_the_mean_size": 5.6, "mean_absolute_difference_in_changes_between_members_as_percent_of_their_mean_size": 5.8}, "CCSD(T) on a cluster against r²SCAN+rVV10": {"on_each_member's_sign": {"agree": 2, "disagree": 0}, "on_each_pair's_order": {"agree": 1, "disagree": 0}, "mean_difference": 0.035, "mean_absolute_difference_as_percent_of_the_mean_size": 2.3, "mean_absolute_difference_in_changes_between_members_as_percent_of_their_mean_size": 1.9}, "RPBE against r²SCAN+rVV10": {"on_each_member's_sign": {"agree": 2, "disagree": 0}, "on_each_pair's_order": {"agree": 1, "disagree": 0}, "mean_difference": 0.555, "mean_absolute_difference_as_percent_of_the_mean_size": 36.8, "mean_absolute_difference_in_changes_between_members_as_percent_of_their_mean_size": 67.3}, "ωB97M-V on a cluster against r²SCAN+rVV10": {"on_each_member's_sign": {"agree": 2, "disagree": 0}, "on_each_pair's_order": {"agree": 1, "disagree": 0}, "mean_difference": 0.04, "mean_absolute_difference_as_percent_of_the_mean_size": 2.6, "mean_absolute_difference_in_changes_between_members_as_percent_of_their_mean_size": 3.8}}}, {"quantity": "the reaction energy, in eV", "methods_and_checks": ["Plane-wave PAW DFT on slabs in VASP 6.6.1, with no zero-point terms. A learned potential proposed the structures, r²SCAN+rVV10 converged them, and any other method is a single point on those. This sort of step missed our check against measurements. Against 4 measured apparent activation energies, of silanes with silica's OH and of water with Al–CH₃, with zero-point terms added, r²SCAN+rVV10 was off by 0.27 eV on average (31% of their mean size), and too low in 2. On the same structures the error was 0.26 eV (30%) in HSE06-D3(BJ), 0.28 eV (33%) in rev-vdW-DF2, 0.48 eV (56%) in RPBE. Of 5 differences over 0.3 eV between those cases, r²SCAN+rVV10 had the right sign in 3, and was off by 0.45 eV (55%) on average. One reference was measured in supercritical CO₂, and one is our slope through two measured rates. No barrier of a metal precursor, or on a nitride, was checked. As a rough test of energies, one molecule's ligand exchanges in r²SCAN+rVV10 released this share of a whole cycle's measured heat, which includes the film's condensation: 72% for Al₂O₃. These checks, and any counts of repeated searches, are from calculations in our DFT code, another code. On our DFT code's structures for 81 cases, VASP's barriers and energies differed from that code's by a mean 0.016 eV in r²SCAN+rVV10 (1.4% of their mean size), by 0.009 eV or less in HSE06-D3(BJ) and RPBE (under 1%), and by 0.031 eV in rev-vdW-DF2 (3%). In the 38 quickest of 64 cases that were repeated whole, r²SCAN+rVV10's values differed by a median 0.013 eV (1%). But three of those searches ended with another path or site, and had values up to fourfold, or 1.5 eV, apart. RPBE has no dispersion term, so can put a state that dispersion binds, as it does a large adsorbed molecule, far too high. The methods' agreement is therefore also counted without it. A value “on a cluster” is a hybrid's on the slab, corrected to the named method on a cluster that is cut from it, and so isn't independent of that hybrid's."], "members": [{"member": "Al", "r²SCAN+rVV10": 0.55, "HSE06-D3(BJ)": 0.59, "rev-vdW-DF2": 0.47, "RPBE": 0.69}, {"member": "B", "r²SCAN+rVV10": -0.75, "HSE06-D3(BJ)": -0.74, "rev-vdW-DF2": -0.76, "RPBE": -0.58}], "agreement": {"margin": 0.03, "all methods but RPBE": {"on_each_member's_sign": {"agree": 2, "disagree": 0}, "on_each_pair's_order": {"agree": 1, "disagree": 0}}, "all methods": {"on_each_member's_sign": {"agree": 2, "disagree": 0}, "on_each_pair's_order": {"agree": 1, "disagree": 0}}, "HSE06-D3(BJ) against r²SCAN+rVV10": {"on_each_member's_sign": {"agree": 2, "disagree": 0}, "on_each_pair's_order": {"agree": 1, "disagree": 0}, "mean_difference": 0.025, "mean_absolute_difference_as_percent_of_the_mean_size": 3.8, "mean_absolute_difference_in_changes_between_members_as_percent_of_their_mean_size": 2.3}, "rev-vdW-DF2 against r²SCAN+rVV10": {"on_each_member's_sign": {"agree": 2, "disagree": 0}, "on_each_pair's_order": {"agree": 1, "disagree": 0}, "mean_difference": -0.045, "mean_absolute_difference_as_percent_of_the_mean_size": 6.9, "mean_absolute_difference_in_changes_between_members_as_percent_of_their_mean_size": 5.4}, "RPBE against r²SCAN+rVV10": {"on_each_member's_sign": {"agree": 2, "disagree": 0}, "on_each_pair's_order": {"agree": 1, "disagree": 0}, "mean_difference": 0.155, "mean_absolute_difference_as_percent_of_the_mean_size": 23.8, "mean_absolute_difference_in_changes_between_members_as_percent_of_their_mean_size": 2.3}}}]}